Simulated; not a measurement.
{"formula": "Ti5Rh4Cu", "space_group": "P4/mmm", "property": "electric field gradients and quadrupole couplings", "method": {"name": "r²SCAN", "program": "dft", "known_error": "In our tests on 74 crystals, none a known magnet or with a U, 83 quadrupole couplings lay typically 10% from the measured ones, but small ones can be far off, and in four salts with nearly degenerate d orbitals Fe's Mössbauer splittings were mostly 1.6 to 3 times too large."}, "notes": ["The gradients are for atoms at rest. Vzz is the tensor's principal value of largest size. A coupling is the size of eQVzz/h, for the isotope's tabulated quadrupole moment Q (Stone, IAEA, INDC(NDS)-0833, 2021). A site's number counts its element's sites in the structure's order.", "The gradients are those of the magnetic state, whose order, uneven filling of the orbitals or slight distortion can give a site a gradient or an asymmetry that the structure's symmetry forbids. Where it makes a site's atoms differ, the largest is given. An NQR line leaves out the hyperfine field of that order, which would split it."], "caution": "Some of these results are doubtful; see the notes after them.", "structure": {"cell": {"a": 3.081, "c": 15.452}, "sites": [["Ti", "1a", 0, 0, 0], ["Ti", "2g", 0, 0, 0.2004], ["Ti", "2g", 0, 0, 0.4018], ["Rh", "2h", 0.5, 0.5, 0.099], ["Rh", "2h", 0.5, 0.5, 0.2976], ["Cu", "1d", 0.5, 0.5, 0.5]], "relaxed_in": "r²SCAN", "starting_structure": "a calculated one from the Alexandria database"}, "values": {"sites": {"Ti1": {"Vzz_1e21_V_per_m2": 0.47, "asymmetry": 0.0, "isotope": "49Ti", "quadrupole_coupling_size_MHz": 2.78, "highest_NQR_line_MHz": 0.596}, "Ti2": {"Vzz_1e21_V_per_m2": 0.12, "asymmetry": 0.0, "isotope": "49Ti", "quadrupole_coupling_size_MHz": 0.726, "highest_NQR_line_MHz": 0.156}, "Ti3": {"Vzz_1e21_V_per_m2": -0.18, "asymmetry": 0.0, "isotope": "49Ti", "quadrupole_coupling_size_MHz": 1.1, "highest_NQR_line_MHz": 0.236}, "Rh1": {"Vzz_1e21_V_per_m2": -1.05, "asymmetry": 0.0}, "Rh2": {"Vzz_1e21_V_per_m2": -1.13, "asymmetry": 0.0}, "Cu": {"Vzz_1e21_V_per_m2": 2.93, "asymmetry": 0.0, "Vzz_axis": "along c", "isotope": "63Cu", "quadrupole_coupling_size_MHz": 15.6, "highest_NQR_line_MHz": 7.8}}}, "ground_state": {"method": "r²SCAN", "program": "dft", "energy_above_hull_meV_per_atom": 50, "magnetic_order": "antiferromagnetic"}, "notes_on_the_results": {"notes": ["By Löwdin's projections, Cu's d orbitals hold 9.65 electrons, and dxy + dx²−y² − (dxz + dyz)/2 − dz² is 0.00, with z along the axis of Vzz. These counts move charge from anions to cations, so they compare only between sites with like neighbours, and to about 0.03 electron. A positive imbalance makes Vzz more positive, but uneven p orbitals, which aren't counted, often outweigh it.", "At Ti1, Ti2, Ti3, Rh1 and Rh2, a coarser mesh of k-points may change the gradient by up to a quarter, or by 0.04 × 10²¹ V/m² where it is small.", "The remaining notes are on the crystal's structure and ground state.", "DFT often gives a metal weak moments that the real one lacks, so this one's may not be real."]}, "run_times": {"this_property": ["r²SCAN single point with electric field gradients, 2 runs (10 atoms, spin-polarised): 1.7 min (1,350 k-points) and 3.2 min (2,704 k-points) on 16 vCPUs (AMD EPYC).", "r²SCAN single point (10 atoms, 576 k-points, spin-polarised): 3.4 min on 4 vCPUs (AMD EPYC).", "Together these used 92 vCPU-minutes."]}}